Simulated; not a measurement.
{"formula": "Tl4Ho3PuS8", "space_group": "R-3m", "property": "relaxed structure and formation energy", "method": {"name": "r²SCAN+rVV10", "program": "our DFT code", "known_error": "On compounds of Pa to Cm in our tests, with or without rVV10, it missed over 50 measured formation enthalpies by 0.07 to 0.08 eV per atom and 147 volumes by 2.2% on average."}, "notes": ["A learned potential took the relaxation's first steps, and DFT finished it. No distortion of lower symmetry was looked for, except any that an order of spins or orbitals brings, so the crystal may be unstable against one.", "The values with spin–orbit coupling rest on a further run, with no atom moved and the spins started along c. All the others leave it out.", "The hull is built from a list of measured and predicted phases of these elements, in the same method. Most of those were relaxed by a learned potential and then loosely by DFT, which in a few left the potential's cell as it was.", "The density takes Pu's mass number as 244.", "A label such as Tl1 counts that element's sites, in the structure's order.", "Our list of phases has no other structure of this formula, so none was compared.", "Ho is calculated as trivalent, with its 4f electrons held in the core, so their moment and levels are left out. Its PAW file is pslibrary's, regenerated with an added f projector that was set by agreement with VASP.", "Holding 4f in the core leaves false steps in formation energy from one lanthanide to the next. The energy above the hull mostly cancels these steps. A frozen 4f shell overstates the lanthanides' contraction. In our r²SCAN tests against measured cells, insulators' volumes were typically 2% too large with Pr or Nd and 1 to 2% too small with Dy to Tm, against 0.5% too large with Y, La or Lu.", "A partly filled 5f shell has several states in r²SCAN, and a calculation can end in one that is up to 0.1 eV per atom above the lowest, with another gap and another ranking of the magnetic orders.", "The moments on plutonium are the spins alone, without the orbital moment, which opposes the spin and is usually as large or larger. The real moments on plutonium, and their order, may be quite different, or they may vanish. With five 5f electrons plutonium's real moment is about 1 μB at most, and with six it is zero, so a larger spin here doesn't mean a larger real moment.", "Plutonium has no stable isotope, so this crystal is radioactive.", "The formation energy isn't corrected for spin–orbit coupling.", "With spin–orbit coupling a gap in r²SCAN+rVV10 is usually too narrow, so it needn't be nearer the real one than the gap without.", "Its values with spin–orbit coupling are our DFT code's without it, plus the changes that VASP finds in r²SCAN, since our DFT code can't add it with our PAW files that hold 4f electrons in the core.", "r²SCAN+rVV10 can choose the wrong magnetic order, or give one to a crystal that really has none."], "caution": "Some of these results are doubtful; see the notes after them.", "values": {"formation_energy_eV_per_atom": -1.683, "energy_above_hull_meV_per_atom": 2, "band_gap_eV": 0.94, "density_g_per_cm3": 7.31, "volume_Å3_per_atom": 25.75, "magnetic_order_without_4f_moments": "antiferromagnetic", "kind_of_order_is_decided_in_this_method": true, "net_moment_without_4f_moments_μB_per_formula_unit": 0.0, "band_gap_with_spin_orbit_eV": 0.81, "dimensions_of_bonding": 3, "is_polar": false, "nearest_neighbours_Å": {"Ho–S": 2.73, "Pu–S": 2.78, "Tl–S": 3.18}, "neighbours": {"Tl1": "6 S at 3.18 Å [TlS₆ octahedron, angles 76 to 104°]", "Tl2": "6 S (2 at 3.22 and 4 at 3.23 Å) [TlS₆ octahedron, angles 77 to 103°]", "Ho": "6 S (4 at 2.73 and 2 at 2.74 Å) [HoS₆ octahedron, angles 86 to 94°]", "Pu": "6 S at 2.78 Å [PuS₆ octahedron, angles 86 to 94°]", "S1": "3 Ho at 2.74 Å and 3 Tl at 3.22 Å", "S2": "2 Ho at 2.73 Å, 1 Pu at 2.78 Å and 3 Tl (1 at 3.18 and 2 at 3.23 Å)"}, "shortest_distances_of_other_pairs_Å": {"Tl–Tl": 4.0, "Ho–Ho": 4.0, "Ho–Pu": 4.0}, "lowest_mixture_of_other_formulas": [{"formula": "TlHoS2", "space_group": "R-3m", "share_of_atoms": 0.75, "formation_energy_eV_per_atom": -1.741, "structure_is_from": "the Materials Project"}, {"formula": "TlPuS2", "space_group": "R-3m", "share_of_atoms": 0.25, "formation_energy_eV_per_atom": -1.515, "structure_is_from": "Alexandria"}], "energy_above_that_mixture_meV_per_atom": 2}, "structure": {"cell": {"a": 7.997, "c": 22.315}, "sites": [["Tl", "3a", 0, 0, 0], ["Tl", "9e", 0.5, 0, 0], ["Ho", "9d", 0.5, 0, 0.5], ["Pu", "3b", 0, 0, 0.5], ["S", "6c", 0, 0, 0.2328], ["S", "18h", 0.1636, 0.8364, 0.1]], "relaxed_in": "r²SCAN+rVV10", "before_relaxation": {"source": "a calculated one from the Alexandria database", "space_group": "R-3m", "cell": {"a": 8.069, "c": 22.515}, "sites": [["Tl", "3a", 0, 0, 0], ["Tl", "9e", 0.5, 0, 0], ["Ho", "9d", 0.5, 0, 0.5], ["Pu", "3b", 0, 0, 0.5], ["S", "6c", 0, 0, 0.2323], ["S", "18h", 0.1649, 0.8351, 0.101]]}}, "notes_on_the_results": {"notes": ["Through its 6 S, Tl1 shares edges with 6 Tl and 6 Ho, and corners with 6 Pu. Through its 6 S, Tl2 shares edges with 6 Tl, 4 Ho and 2 Pu, and corners with 6 Ho. Through its 6 S, Ho shares edges with 6 Tl, 4 Ho and 2 Pu, and corners with 6 Tl. Through its 6 S, Pu shares edges with 6 Tl and 6 Ho, and corners with 6 Tl.", "The formation energy is relative to hcp Tl, hcp Ho (taken without spin, though weak 5d moments would lower that metal by about 20 meV per atom in r²SCAN with 4f frozen), distorted δ-Pu (not its usual form, antiferromagnetic in r²SCAN+rVV10, unlike the real metal) and orthorhombic S₈.", "Whether the band gap is direct is left open, since the calculated cell, of 32 atoms, is nearly 8 copies of a smaller one, whose bands it folds together. r²SCAN puts the filled 5f levels of plutonium too high and the empty ones too low, so the real gap may be much wider than r²SCAN's.", "In VASP's r²SCAN, the gap with spin–orbit coupling is 0.81 eV, against 0.93 eV without it. Spin–orbit coupling changes the gap by at most a third, and on average narrows the direct gaps by under a third of the least one, so the bands are taken not to be inverted by it. Its band edges weren't searched for again with spin–orbit coupling, so its gap with that may be too wide."]}, "run_times": {"relaxation_and_ground_state": ["The learned potential PET-OMat, first guess at the structure, which DFT may not use (16 atoms): 6 s on 4 vCPUs (AMD EPYC).", "Our DFT code, r²SCAN+rVV10 single point (16 atoms, 25 k-points, spin-polarised): 75 s on 4 vCPUs (Intel Xeon).", "Our DFT code, r²SCAN+rVV10 single point, 10 runs (spin-polarised): from 33 s (16 atoms, 4×4×4 k-mesh, light settings) to 3.0 min (32 atoms, 64 k-points, light settings) on 16 vCPUs (Intel Xeon), summing to 13 min.", "Our DFT code, r²SCAN+rVV10 relaxation, 6 runs (spin-polarised): from 2.5 min (16 atoms, 100 k-points, 6 steps) to 6.7 min (32 atoms, 30 k-points, 6 steps) on 16 vCPUs (Intel Xeon), summing to 27 min.", "Our DFT code, r²SCAN+rVV10 single point with band energies, 2 runs (32 atoms, 64 k-points, spin-polarised): 2.9 min (bands at 42 k-points) and 3.2 min (bands at 64 k-points) on 16 vCPUs (Intel Xeon)."]}}